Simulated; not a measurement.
{"material": "P4/nmm HfSiS(001) on Pm-3m BaNbO₃(100)", "family": "joints between two conductors", "design": {"substrate": "BaNbO3", "film": "HfSiS", "fit": 1}, "method": "One abrupt interface between two stoichiometric slabs in vacuum, at 0 K, with the film strained to the substrate. Indices are on the axes of each space group's standard setting. Each crystal was relaxed beforehand in r²SCAN+rVV10 in VASP. The learned potential PET-MAD ranked its faces and endings, and with D3 chose the arrangement, and but for magnetic metals and some other magnets set the film's thinning and inner displacements and each slab's far face, which DFT holds as they are. r²SCAN+rVV10 in our DFT code (PAW, 480 eV, dipole correction) relaxed up to 6 Å on each side of the interface, and the same atoms of each slab alone, for up to three pairs of endings. The values are those of the pair with the highest work of separation less the cost of its two cuts, which is the potential's less what the bare slabs gain in DFT.", "check_against_measurements": {"summary": "The works were compared with published values for 30 pairs. The 6 pairs of solid elements, whose values rest on estimated surface energies, were 0.27 J/m² off (root mean square), but the 24 of a metal on a carbide, nitride or boride, mostly measured as liquid drops and then raised by 28% (the median by which the solid metals' calculated surface energies exceed their liquids' measured surface tensions), were 1.3 J/m² too high on average, and their differences hardly beat predicting none (1.15 against 1.26 J/m²). The work functions of 41 faces, nearly all of elements, were 0.31 eV off, and 0.11 eV too low on average. Works between other compounds, and the distance, are unchecked. About a fifth of the library was added after this comparison: most of its magnets, ordered alloys and semimetals, every crystal of over 24 atoms, and those with Pr, Nd or a noble gas.", "properties": {"work of separation": {"bar": "missed, with an error in a change of 1.18 J/m², against a bar of 0.45 and 1.44 for predicting no change", "least_change_taken_as_resolved": "1.45 J/m²"}, "contact potential": {"bar": "missed, with an error in a change of 0.41 eV, against a bar of 0.30 and 0.82 for predicting no change", "least_change_taken_as_resolved": "0.45 eV"}}}, "warnings": ["BaNbO₃ is taken to have no magnetic order, and so has no spin here, whether or not r²SCAN would give it a moment.", "Nothing tests how far the two crystals would react in time, or whether this interface could be grown. Other faces, endings or oxygen contents can give very different values."], "caution": "Some of these results are doubtful; see the notes after them.", "substrate": {"formula": "BaNbO3", "space_group": "Pm-3m", "lattice_lengths_A": [4.087, 4.087, 4.087], "face": "(100)", "cells_in_the_ending": 1, "outer_planes_before_relaxing": "BaO, NbO₂ at 2.0 Å", "on_the_relaxed_bare_face": "each element's outermost atom lies at a depth of 0.0 Å for O, 0.1 Å for Ba and 2.0 Å for Nb", "bare_work_function_eV": 2.15}, "film": {"formula": "HfSiS", "space_group": "P4/nmm", "lattice_lengths_A": [3.515, 3.515, 7.999], "face": "(001)", "cells_in_the_ending": 1, "outer_planes_before_relaxing": "S, Hf at 0.9 Å", "on_the_relaxed_bare_face": "each element's outermost atom lies at a depth of 0.0 Å for S, 1.0 Å for Hf and 3.0 Å for Si", "note": "The lattice lengths are the unstrained crystal's, and the bare levels the strained film's.", "bare_work_function_eV": 4.89}, "fit": "5 cells of HfSiS(001) on 4 of BaNbO₃(100), with [2-10] along [010], in 66.8 Å² and 120 atoms; the film is strained by +4.0% and +4.0% in the plane and −2.3% along its normal", "values": {"work_of_separation_J_per_m2": 1.21, "shortest_distance_across_A": 3.1, "contact_potential_eV": 2.74}, "standard_errors": {}, "definitions": {"work_of_separation_J_per_m2": "The energy to part the interface into two relaxed slabs, with the film still strained.", "shortest_distance_across_A": "The shortest distance between an atom of the substrate and one of the film.", "contact_potential_eV": "The film's work function less the substrate's, on the bare faces that join."}, "search": ["the learned potential PET-MAD, with D3's dispersion, relaxed 32 placings of 2 pairs of endings, and has a work of separation of 1.27 J/m² for this one", "BaNbO₃ ends, before relaxing and in one cell of its face, in BaO, NbO₂ at 2.0 Å", "HfSiS ends, before relaxing and in one cell of its face, in S, Hf at 0.9 Å"], "other_endings": ["in the same DFT with BaNbO₃ ending in NbO₂, BaO at 2.0 Å, which ranks 0.14 J/m² behind: contact potential +2.44 eV and work of separation 1.07 J/m², with a bare work function of 2.44 eV for BaNbO₃ and S–Nb nearest across (its joined cell's furthest atom, of S, moved 0.26 Å)"], "bonding": "shortest distance across 3.10 Å (S–Ba, the film's atom first); contacts within 1.17 times their covalent radii and 0.7 Å of both atoms' shortest: S–Ba 7.5 per nm² at 3.10–3.40 Å, Hf–Ba 1.5 per nm² at 3.92 Å", "structure": {"cell_A": [[8.174, 0.0, 0.0], [0.0, 8.174, 0.0], [0.0, 0.0, 40.32]], "symbols": "Nb O O Ba O Nb O O Ba O Nb O O Ba O Nb O O Ba O Nb O O Ba O Nb O O Ba O Nb O O Ba O Nb O O Ba O Nb O O Ba O Nb O O Ba O Nb O O Ba O Nb O O Ba O S Hf Si Si Hf S S Hf Si Si Hf S S Hf Si Si Hf S S Hf Si Si Hf S S Hf Si Si Hf S S Hf Si Si Hf S S Hf Si Si Hf S S Hf Si Si Hf S S Hf Si Si Hf S S Hf Si Si Hf S", "substrate_atoms": 60, "positions_from_the_learned_potential_A": [[2.04, 2.04, 6.71], [0.0, 2.04, 6.65], [2.04, 8.17, 6.64], [8.17, 8.17, 8.61], [2.05, 2.04, 8.65], [2.05, 2.04, 10.71], [0.0, 2.04, 10.71], [2.05, 8.17, 10.71], [8.17, 8.17, 12.75], [2.04, 2.05, 12.75], [2.04, 2.06, 14.84], [8.16, 2.05, 14.77], [2.05, 0.02, 14.78], [0.01, 0.0, 16.81], [1.98, 2.09, 16.75], [2.04, 6.13, 6.71], [0.0, 6.13, 6.65], [2.04, 4.09, 6.64], [8.17, 4.09, 8.61], [2.05, 6.13, 8.65], [2.05, 6.13, 10.71], [0.0, 6.13, 10.71], [2.05, 4.09, 10.71], [8.17, 4.09, 12.77], [2.05, 6.14, 12.75], [2.06, 6.13, 14.84], [0.01, 6.13, 14.78], [2.05, 4.1, 14.79], [0.0, 4.09, 17.01], [2.08, 6.18, 16.75], [6.13, 2.04, 6.71], [4.09, 2.04, 6.65], [6.13, 8.17, 6.64], [4.09, 8.17, 8.61], [6.13, 2.04, 8.65], [6.13, 2.04, 10.71], [4.09, 2.04, 10.71], [6.13, 8.17, 10.71], [4.08, 8.17, 12.77], [6.12, 2.04, 12.75], [6.12, 2.05, 14.84], [4.07, 2.05, 14.79], [6.13, 8.16, 14.77], [4.1, 8.17, 17.01], [6.09, 1.98, 16.75], [6.13, 6.13, 6.71], [4.09, 6.13, 6.65], [6.13, 4.09, 6.64], [4.09, 4.09, 8.61], [6.13, 6.13, 8.65], [6.13, 6.13, 10.71], [4.09, 6.13, 10.71], [6.13, 4.09, 10.71], [4.08, 4.08, 12.77], [6.13, 6.12, 12.75], [6.13, 6.12, 14.84], [4.1, 6.13, 14.79], [6.12, 4.08, 14.79], [4.08, 4.09, 17.09], [6.18, 6.1, 16.75], [7.35, 5.71, 33.68], [1.63, 4.89, 32.75], [0.81, 6.53, 30.66], [8.17, 4.08, 30.66], [7.35, 5.71, 28.56], [1.63, 4.89, 27.71], [7.35, 5.71, 25.82], [1.63, 4.89, 24.98], [0.81, 6.52, 22.88], [8.17, 4.08, 22.88], [7.34, 5.71, 20.82], [1.63, 4.83, 19.77], [0.81, 2.44, 33.68], [3.26, 1.63, 32.75], [2.44, 3.26, 30.66], [1.63, 0.81, 30.66], [0.81, 2.44, 28.56], [3.26, 1.62, 27.71], [0.81, 2.44, 25.82], [3.26, 1.63, 24.98], [2.45, 3.26, 22.88], [1.63, 0.81, 22.88], [0.82, 2.44, 20.82], [3.33, 1.63, 19.77], [4.08, 4.08, 33.68], [6.53, 3.26, 32.75], [5.71, 4.9, 30.66], [4.9, 2.44, 30.66], [4.08, 4.08, 28.56], [6.53, 3.26, 27.71], [4.08, 4.08, 25.82], [6.53, 3.26, 24.98], [5.71, 4.9, 22.88], [4.9, 2.45, 22.88], [4.08, 4.08, 20.84], [6.53, 3.33, 19.77], [5.71, 0.81, 33.68], [8.17, 8.16, 32.75], [7.35, 1.63, 30.66], [6.53, 7.35, 30.66], [5.72, 0.81, 28.56], [8.17, 8.16, 27.71], [5.72, 0.81, 25.82], [8.17, 8.16, 24.98], [7.35, 1.63, 22.88], [6.53, 7.35, 22.88], [5.72, 0.82, 20.82], [8.17, 8.17, 19.87], [2.44, 7.35, 33.68], [4.9, 6.53, 32.75], [4.08, 8.17, 30.66], [3.26, 5.71, 30.66], [2.45, 7.34, 28.56], [4.9, 6.53, 27.71], [2.45, 7.35, 25.82], [4.9, 6.53, 24.98], [4.08, 8.17, 22.88], [3.26, 5.71, 22.88], [2.45, 7.34, 20.82], [4.83, 6.53, 19.77]], "relaxed_positions_A": [[2.04, 2.04, 6.71], [0.0, 2.04, 6.65], [2.04, 8.17, 6.64], [8.17, 8.17, 8.61], [2.05, 2.04, 8.65], [2.05, 2.04, 10.71], [0.0, 2.04, 10.71], [2.05, 8.17, 10.71], [8.18, 8.17, 12.76], [2.04, 2.05, 12.77], [2.05, 2.05, 14.83], [8.16, 2.05, 14.78], [2.05, 0.01, 14.78], [0.0, 0.0, 16.79], [1.99, 2.07, 16.74], [2.04, 6.13, 6.71], [0.0, 6.13, 6.65], [2.04, 4.09, 6.64], [8.17, 4.09, 8.61], [2.05, 6.13, 8.65], [2.05, 6.13, 10.71], [0.0, 6.13, 10.71], [2.05, 4.09, 10.71], [8.18, 4.09, 12.77], [2.06, 6.13, 12.77], [2.06, 6.13, 14.83], [0.01, 6.12, 14.78], [2.05, 4.1, 14.8], [0.0, 4.09, 16.93], [2.07, 6.18, 16.74], [6.13, 2.04, 6.71], [4.09, 2.04, 6.65], [6.13, 8.17, 6.64], [4.09, 8.17, 8.61], [6.13, 2.04, 8.65], [6.13, 2.04, 10.71], [4.09, 2.04, 10.71], [6.13, 8.17, 10.71], [4.09, 8.17, 12.77], [6.12, 2.04, 12.77], [6.12, 2.04, 14.83], [4.08, 2.05, 14.8], [6.13, 8.16, 14.78], [4.09, 8.17, 16.93], [6.1, 1.99, 16.74], [6.13, 6.13, 6.71], [4.09, 6.13, 6.65], [6.13, 4.09, 6.64], [4.09, 4.09, 8.61], [6.13, 6.13, 8.65], [6.13, 6.13, 10.71], [4.09, 6.13, 10.71], [6.13, 4.09, 10.71], [4.09, 4.09, 12.76], [6.13, 6.12, 12.77], [6.13, 6.12, 14.83], [4.1, 6.12, 14.8], [6.12, 4.08, 14.8], [4.09, 4.09, 16.97], [6.18, 6.1, 16.74], [7.35, 5.71, 33.75], [1.63, 4.9, 32.83], [0.81, 6.53, 30.73], [8.17, 4.08, 30.73], [7.35, 5.71, 28.63], [1.63, 4.9, 27.79], [7.35, 5.71, 25.9], [1.63, 4.9, 25.05], [0.81, 6.52, 22.93], [8.17, 4.08, 22.93], [7.34, 5.71, 20.88], [1.63, 4.82, 19.81], [0.81, 2.44, 33.75], [3.26, 1.63, 32.83], [2.44, 3.26, 30.73], [1.63, 0.81, 30.73], [0.81, 2.44, 28.63], [3.26, 1.63, 27.79], [0.81, 2.44, 25.9], [3.26, 1.63, 25.05], [2.45, 3.25, 22.93], [1.64, 0.81, 22.93], [0.82, 2.45, 20.88], [3.34, 1.62, 19.81], [4.08, 4.08, 33.75], [6.53, 3.26, 32.83], [5.71, 4.9, 30.73], [4.9, 2.44, 30.73], [4.08, 4.08, 28.63], [6.53, 3.26, 27.79], [4.08, 4.08, 25.9], [6.53, 3.26, 25.05], [5.72, 4.9, 22.93], [4.91, 2.44, 22.93], [4.08, 4.08, 20.9], [6.54, 3.34, 19.81], [5.71, 0.81, 33.75], [8.17, 8.17, 32.83], [7.35, 1.63, 30.73], [6.53, 7.35, 30.73], [5.72, 0.81, 28.63], [8.17, 8.17, 27.79], [5.72, 0.81, 25.9], [8.17, 8.17, 25.05], [7.35, 1.64, 22.93], [6.52, 7.35, 22.93], [5.71, 0.82, 20.88], [8.17, 8.17, 19.89], [2.44, 7.35, 33.75], [4.9, 6.53, 32.83], [4.08, 8.17, 30.73], [3.26, 5.71, 30.73], [2.45, 7.35, 28.63], [4.9, 6.53, 27.79], [2.45, 7.35, 25.9], [4.9, 6.53, 25.05], [4.08, 8.17, 22.93], [3.26, 5.71, 22.93], [2.45, 7.34, 20.88], [4.82, 6.53, 19.81]], "largest_force_eV_per_A": 0.01}, "notes_on_the_results": {"warnings": ["HfSiS has few states at its Fermi level, which its faces, strain or doping can therefore move, and it's calculated without spin–orbit coupling."]}, "run_times": ["structure search with the learned potential PET-MAD and D3 (120 atoms): 182 s on 16 vCPUs (Intel Xeon).", "r²SCAN+rVV10 relaxation of a slab in our DFT code, 2 runs (60 to 120 atoms): 70 to 352 s each on 16 vCPUs (Intel Xeon).", "r²SCAN+rVV10 single point of a slab in our DFT code (120 atoms): 432 s on 60 vCPUs (Intel Xeon).", "r²SCAN+rVV10 relaxation of a slab in our DFT code, 3 runs (60 to 120 atoms): 151 to 1,505 s each on 16 vCPUs (AMD EPYC, Intel Xeon).", "r²SCAN+rVV10 single point of a slab in our DFT code, 2 runs (60 atoms): 610 to 641 s each on 16 vCPUs (Intel Xeon).", "r²SCAN+rVV10 single point of a slab in our DFT code (60 atoms): 108 s on 16 vCPUs (Intel Xeon).", "r²SCAN+rVV10 single point of a slab in our DFT code (120 atoms): 3,571 s on 60 vCPUs (Intel Xeon)."]}